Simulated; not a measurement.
{"formula": "NaMn2MoF8", "space_group": "Cmmm", "property": "band gap", "method": {"name": "HSE06, without phonons or spin–orbit coupling", "program": "dft", "known_error": "In our tests on 44 magnetic insulators of 3d metals, HSE06 missed the measured gap, mostly an edge of absorption, by 0.7 eV on average, and was usually too wide."}, "notes": ["The least direct gap is taken within one spin.", "Excitations within a partly filled d shell can absorb light far below this gap.", "An atomic sphere holds only a third to three quarters of a 4d or 5d ion's spin.", "Coordinates of k are in the reciprocal axes of the conventional cell.", "The remaining notes are on the crystal's structure and ground state.", "The gap in r²SCAN+U may be too narrow, but a U on Mo or W can also open a gap in a crystal that is really a metal.", "r²SCAN+U can choose the wrong magnetic order, or give one to a crystal that really has none."], "caution": "The crystal's structure or ground state is in some doubt; see the notes after the results.", "structure": {"cell": {"a": 6.963, "b": 6.97, "c": 6.714}, "sites": [["Na", "2a", 0, 0, 0], ["Mn", "4l", 0, 0.5, 0.241], ["Mo", "2d", 0, 0, 0.5], ["F", "4g", 0.313, 0, 0], ["F", "4h", 0.301, 0, 0.5], ["F", "8n", 0, 0.1998, 0.2736]], "relaxed_in": "r²SCAN+U (U = 1.7 eV on Mn and 2.7 eV on Mo)", "starting_structure": "a calculated one from the Alexandria database"}, "values": {"band_gap_eV": 4.42, "gap_type": "between opposite spins", "valence_top_at": "zone-boundary point k = (0.5, 0.5, 0.5)", "conduction_bottom_at": "Γ", "least_direct_gap_eV": 4.67, "least_direct_gap_at": "Γ", "sizes_of_the_largest_moments_within_atomic_spheres_μB": {"Mn": 4.24, "Mo": 1.74}}, "ground_state": {"method": "r²SCAN+U", "program": "dft", "energy_above_hull_meV_per_atom": 4, "band_gap_eV": 3.96, "magnetic_order": "ferrimagnetic"}, "notes_on_the_results": {"notes": ["The valence top is in the minority spin, and the conduction bottom in the other.", "The remaining notes are on the crystal's structure and ground state.", "In rougher runs, whose k-points may differ, another magnetic order lies only 1.3 meV per Mn or Mo atom above the one that is given, and has a gap in r²SCAN+U that is about 0.3 eV wider."]}, "run_times": {"this_property": ["HSE06 single point with band energies (12 atoms, 32 k-points, bands at 2 k-points, spin-polarised): 87 s on 16 vCPUs (Intel Xeon).", "PBEsol+U single point (12 atoms, 3×3×3 k-mesh, spin-polarised): 12 s on 4 vCPUs (Intel Xeon).", "HSE06 single point (12 atoms, 32 k-points, spin-polarised): 11 s on 16 vCPUs (Intel Xeon).", "Together these used 27 vCPU-minutes."]}}